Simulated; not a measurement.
{"formula": "K2ZrNb6Cl18", "space_group": "R-3", "property": "refractive index and optical absorption", "method": {"name": "r²SCAN by independent particles, moved to HSE06's gap, without excitons, local fields, phonons or spin–orbit coupling", "program": "dft", "known_error": "Our tests don't cover a spectrum that fails its checks."}, "notes": ["Optical spectrum by independent particles, in the DFT code with r²SCAN, without excitons, local fields, phonons or spin–orbit coupling. Every transition is moved up by 0.71 eV, which makes the least direct gap 0.79 eV, as in HSE06. That is also its band gap.", "Coordinates of k are in the reciprocal axes of the conventional cell.", "The remaining notes are on the crystal's structure and ground state.", "r²SCAN can choose the wrong magnetic order, or give one to a crystal that really has none."], "caution": "Some of these results are doubtful; see the notes after them.", "values": {"refractive_index_at_589_nm": null, "onset_of_direct_absorption_at_1_per_μm_eV": null}, "structure": {"cell": {"a": 9.321, "c": 25.362}, "sites": [["K", "6c", 0, 0, 0.2791], ["Zr", "3a", 0, 0, 0], ["Nb", "18f", 0.0451, 0.2012, 0.5447], ["Cl", "18f", 0.0299, 0.2377, 0.9415], ["Cl", "18f", 0.047, 0.2434, 0.1681], ["Cl", "18f", 0.0517, 0.2329, 0.389]], "relaxed_in": "r²SCAN", "starting_structure": "a guess, made by putting other elements into another crystal's structure, and relaxing or resizing it with learned potentials"}, "ground_state": {"method": "r²SCAN", "program": "dft", "energy_above_hull_meV_per_atom": 31, "magnetic_order": "ferromagnetic"}, "notes_on_the_results": {"notes": ["The unshifted direct gap is under 0.15 eV. The dipoles grow as one over that gap, and a shift doesn't shrink them, so the absorption near the edge can be far too high. So none of the figures in these notes is given as a value.", "The transition across r²SCAN's least direct gap, at the zone-boundary point k = (0, 0.5, 1), is forbidden or nearly so: its Kane energy 2|p|²/m is under 0.01 eV. The first one at that point whose mean Kane energy is 1 eV or more lies 2.79 eV higher.", "Averaged over polarisations, absorption reaches 1 per μm (10⁴ cm⁻¹) at 0.83 eV, which is 0.04 eV above the band gap of 0.79 eV, and 10 per μm at 0.90 eV. At 589 nm (2.10 eV) it is 38 per μm.", "The polarisations' onsets lie close together: their spread, from where one reaches 1 per μm to where all do, is 0.02 eV.", "Up to 8 eV, the mean ε₂, smoothed by 0.1 eV, has peaks of 3.0 at 1.0 eV, 7.7 at 2.1 eV, 6.0 at 3.6 eV and 8.3 at 5.2 eV.", "With the ions held, the mean permittivity is 6.88 in the static limit, for a long-wave index of 2.62 and a birefringence of 0.093. At 589 nm the mean refractive index is 2.64 (2.65 across c and 3.27 along c), with a birefringence of 0.660. That photon's energy lies above the direct gap, so the index there is the real part of a complex one, and can change fast with the wavelength. The mean index doesn't rise from 656 nm to 486, where it is 3.24 and 1.53, so it has no Abbe number.", "Sunlight (AM1.5G) offers 55.3 mA/cm² above the band gap of 0.79 eV, of which a film 500 nm thick on a mirror, with no reflection at its front, absorbs 41.1. With only the radiative loss of a perfect absorber with that gap, the film's efficiency would be 18.8%.", "The shift exceeds the gap that it corrects, so the strength of the absorption near the edge is uncertain. In a magnet one shift for all transitions is crude, and those within an ion's own shell, which colour many such crystals, are missing. Its magnetic order, with its orbitals, has less symmetry than the given structure, and so adds to any difference between polarisations. Domains, or warmth, would average that part out.", "The order of its spins splits polarisations that the given structure makes alike, so the spread of the onsets is unsure, and the birefringence may owe something to that order.", "The remaining notes are on the crystal's structure and ground state.", "A distortion to a lower symmetry strains the crystal by up to 0.3% and shifts atoms by up to 0.04 Å, which is averaged out in the structure that is given.", "Without a U, the gap in r²SCAN of a compound with moments on an open d shell can be several times too narrow."]}, "run_times": {"this_property": ["HSE06 single point with band energies, 3 runs (27 atoms, 12 k-points, spin-polarised): from 2.6 min (bands at 7 k-points) to 3.2 min (bands at 8 k-points) on 32 vCPUs (Intel Xeon), summing to 9.1 min.", "PBEsol+U single point, 4 runs (27 atoms, 8 k-points, spin-polarised): 27 to 46 s each on 4 vCPUs (Intel Xeon), summing to 2.2 min.", "PBEsol+U search for the lowest filling of the orbitals (27 atoms, 8 k-points, spin-polarised, light settings): 16 min on 4 vCPUs (Intel Xeon).", "PBEsol+U single point, 2 runs (27 atoms, 8 k-points, spin-polarised): 7.5 to 7.6 min each on 4 vCPUs (Intel Xeon).", "r²SCAN single point with independent-particle optics (27 atoms, 168 k-points, 84-point k-mesh for the optics, 270 bands, k·p interpolation between the k-points, spin-polarised): 2.6 min on 16 vCPUs (AMD EPYC).", "r²SCAN single point with independent-particle optics (27 atoms, 168 k-points, 1 k-point for the optics, 69 empty bands, spin-polarised): 9.8 min on 16 vCPUs (Intel Xeon).", "Together these used 10 vCPU-hours."]}}